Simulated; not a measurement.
{"material": "amorphous GeO₂ on monolayer MoSe₂", "family": "amorphous insulators on monolayer channels", "design": {"channel": "MoSe2", "host": "Ge", "guest": null, "share": 0.4, "nitrogen": 0}, "what": "one periodic stack of amorphous GeO₂ and monolayer MoSe₂, with two interfaces", "formula": "Mo12Ge45H8O94Se24", "method": "A stack is periodic, with one perfect trigonal prismatic sheet of 12 formula units between the two faces of a film of the insulator. The film was melted and quenched alone by the learned potential PET-MAD, with every mass set to 25 u, and four hydrogens on each face, which extra anions balance (two H₂O in an oxide). Restraints kept it within 21 Å, the anions apart, and each hydrogen on an anion near its face. That potential, with D3's dispersion, laid the sheet on the film and set the stack's height. Then r²SCAN+rVV10 relaxed its atoms for up to about eight steps at Γ, and r²SCAN at one other k-point lined up the sheet and the film's middle by the potentials at their atoms. The insulator's edges are medians over 6 cells of the glass alone, which PET-MAD quenched and r²SCAN relaxed. They are from PBE0 with 1/ε∞ of exact exchange, in one snapshot of PET-MAD's zero-point and 300 K vibrations. The sheet is cut from the 2H crystal, as r²SCAN+rVV10 relaxes that. Its edges are the free sheet's in HSE06, each moved as spin–orbit coupling moves r²SCAN's. The code is our DFT code, but for the crystal, the spin–orbit shifts and the glass's ε∞, which are VASP's.", "check_against_measurements": {"summary": "This method failed its check, against 20 barriers for holes by photoemission on MoS₂ and WS₂ of one or more layers. A change of insulator was 1.31 eV off (root mean square), where 0.5 was allowed and predicting no change gives 1.28. The values were 1.0 eV off, and the worst, one each of TiO₂ and ZnO, 2.5 eV. Three changes of channel on silica were 0.95 eV off, against 0.57. Six conduction edges by internal photoemission were from 0.4 eV too low to 1.4 eV too high. These figures are from before hydrogen was tethered to the anions in the melt. The channel's gap, which the barrier for electrons subtracts, is unchecked, as are the density, the permittivity and the bonds.", "properties": {}}, "caveats": ["The barriers rest on the dipoles of the film's faces, which the potential and the assumed amount of hydrogen set, and the standard errors leave that out. The potential feels no long-range field, and nothing keeps a film unpolarised. So a stack's barriers are for the film's middle, between faces whose own can differ by 2 eV. An insulator that is grown on a sheet may meet it quite differently, and its screening of the sheet's gap isn't included.", "A stack has a gap if r²SCAN gives it over 0.3 eV at its one k-point. The others are averaged in, and the mean is unsound if they are the majority.", "By our own rule, a cell is partly crystallised if its cations' strongest Bragg peak is over half a perfect crystal's. Glassy ones have 0.15 to 0.4 of it, and some lie between.", "The hybrid's gaps of these glasses can miss those of real films by about 2 eV either way. Silica's is 9.9 eV against a measured 8.9 (Afanas'ev and Stesmans, 2000).", "The quick quench leaves defects in some films, such as molecules of water, or silicon with under four anions."], "this_stack": {"electron_barrier_ev": -0.083, "hole_barrier_ev": 4.929, "r2scan_gap_at_one_k_point_ev": 1.149}, "mean_of_all_stacks": {"electron_barrier_ev": 0.182, "hole_barrier_ev": 4.664, "percent_with_a_gap": 81.25}, "partly_crystallised": false, "strongest_bragg_peak_of_the_cations": 0.159, "closest_pair_across_without_hydrogen": {"atoms": "Se–O", "angstrom": 2.98}, "hydrogens_on_no_anion": 0, "oxygens_with_two_or_more_hydrogens": 0, "quench_ps": 14.4, "structure_from_learned_potential": {"lattice_angstrom": [[11.46, 0.0, 0.0], [-5.73, 9.924, 0.0], [0.0, 0.0, 29.273]], "sites_fractional": [["Mo", 0.187, 0.675, 0.0548], ["Se", 0.8536, 0.3412, 0.998], ["Se", 0.8531, 0.3417, 0.1111], ["Mo", 0.3537, 0.0079, 0.0544], ["Se", 0.0208, 0.6756, 0.9981], ["Se", 0.0204, 0.6748, 0.1113], ["Mo", 0.1872, 0.175, 0.0545], ["Se", 0.8555, 0.8439, 0.999], ["Se", 0.8538, 0.8415, 0.1116], ["Mo", 0.3536, 0.5079, 0.054], ["Se", 0.0195, 0.1748, 0.9984], ["Se", 0.0219, 0.1761, 0.1116], ["Mo", 0.5205, 0.8415, 0.0548], ["Se", 0.1861, 0.5081, 0.9979], ["Se", 0.1878, 0.5084, 0.1109], ["Mo", 0.5212, 0.3415, 0.0538], ["Se", 0.1869, 0.0081, 0.998], ["Se", 0.188, 0.0092, 0.1111], ["Mo", 0.6883, 0.6752, 0.0545], ["Se", 0.3535, 0.3411, 0.9974], ["Se", 0.3554, 0.3426, 0.1099], ["Mo", 0.8541, 0.0091, 0.0555], ["Se", 0.5214, 0.6747, 0.9985], ["Se", 0.5202, 0.6738, 0.1105], ["Mo", 0.6872, 0.1748, 0.0546], ["Se", 0.354, 0.8411, 0.9981], ["Se", 0.3536, 0.8418, 0.1114], ["Mo", 0.8542, 0.5083, 0.0544], ["Se", 0.5208, 0.1741, 0.9976], ["Se", 0.5195, 0.1746, 0.1104], ["Mo", 0.0211, 0.842, 0.055], ["Se", 0.6883, 0.5093, 0.9975], ["Se", 0.6872, 0.5078, 0.1105], ["Mo", 0.0199, 0.3416, 0.0548], ["Se", 0.688, 0.0083, 0.9986], ["Se", 0.6858, 0.0081, 0.1117], ["Ge", 0.4051, 0.8616, 0.6983], ["O", 0.6182, 0.4733, 0.3416], ["O", 0.3665, 0.1902, 0.3384], ["O", 0.6506, 0.8118, 0.4439], ["O", 0.5458, 0.3465, 0.1985], ["Ge", 0.065, 0.9661, 0.66], ["Ge", 0.8341, 0.2646, 0.7604], ["O", 0.9868, 0.3151, 0.4788], ["Ge", 0.3251, 0.0195, 0.7233], ["Ge", 0.9571, 0.6888, 0.6995], ["Ge", 0.0825, 0.751, 0.3333], ["O", 0.1172, 0.3922, 0.2841], ["O", 0.8817, 0.3837, 0.8054], ["Ge", 0.7087, 0.398, 0.6884], ["O", 0.4221, 0.9766, 0.3389], ["O", 0.2598, 0.2207, 0.2035], ["O", 0.6313, 0.828, 0.8206], ["Ge", 0.3234, 0.089, 0.8288], ["O", 0.0385, 0.1006, 0.5209], ["O", 0.5929, 0.234, 0.3898], ["Ge", 0.5135, 0.0522, 0.3917], ["O", 0.2246, 0.519, 0.6716], ["O", 0.4226, 0.0324, 0.856], ["O", 0.0816, 0.028, 0.6048], ["O", 0.4272, 0.3871, 0.2756], ["Ge", 0.2142, 0.3463, 0.4053], ["O", 0.0491, 0.2548, 0.6443], ["O", 0.1173, 0.7788, 0.3922], ["O", 0.2789, 0.3143, 0.698], ["O", 0.9162, 0.9898, 0.4357], ["O", 0.1194, 0.5992, 0.4983], ["O", 0.3682, 0.2524, 0.8479], ["O", 0.2277, 0.4378, 0.5291], ["O", 0.7904, 0.5624, 0.7096], ["O", 0.8425, 0.8241, 0.554], ["O", 0.5584, 0.5254, 0.8555], ["Ge", 0.4492, 0.4139, 0.7116], ["O", 0.7315, 0.7479, 0.9008], ["O", 0.6897, 0.8127, 0.644], ["O", 0.8331, 0.7106, 0.4695], ["Ge", 0.4963, 0.7946, 0.2632], ["O", 0.3634, 0.0426, 0.4183], ["O", 0.4555, 0.4452, 0.7697], ["Ge", 0.8793, 0.7136, 0.5259], ["Ge", 0.7107, 0.0574, 0.316], ["O", 0.518, 0.8161, 0.911], ["Ge", 0.4453, 0.3673, 0.3342], ["O", 0.359, 0.4175, 0.3712], ["O", 0.1449, 0.647, 0.3171], ["O", 0.384, 0.1102, 0.254], ["Ge", 0.8257, 0.243, 0.501], ["O", 0.2261, 0.0367, 0.6821], ["O", 0.7256, 0.1069, 0.7862], ["Ge", 0.6606, 0.8441, 0.8807], ["O", 0.1542, 0.9738, 0.8384], ["Ge", 0.8612, 0.8187, 0.7697], ["Ge", 0.777, 0.5918, 0.3632], ["O", 0.8405, 0.044, 0.5862], ["O", 0.7154, 0.7486, 0.7374], ["Ge", 0.9534, 0.996, 0.5661], ["O", 0.0949, 0.5835, 0.5966], ["O", 0.6745, 0.0595, 0.3731], ["O", 0.5131, 0.9644, 0.4427], ["O", 0.4723, 0.0389, 0.6949], ["Ge", 0.4061, 0.2654, 0.2349], ["O", 0.7315, 0.3072, 0.4767], ["O", 0.6385, 0.8877, 0.2971], ["Ge", 0.8013, 0.817, 0.4334], ["Ge", 0.1961, 0.0671, 0.3261], ["Ge", 0.7123, 0.969, 0.6261], ["O", 0.8275, 0.3017, 0.558], ["O", 0.0379, 0.7555, 0.5438], ["O", 0.5375, 0.8253, 0.5193], ["Ge", 0.7673, 0.9957, 0.8114], ["Ge", 0.6062, 0.7338, 0.6945], ["O", 0.1282, 0.1499, 0.294], ["O", 0.7028, 0.2434, 0.8811], ["O", 0.8988, 0.982, 0.7864], ["O", 0.7815, 0.7397, 0.3808], ["Ge", 0.1458, 0.6911, 0.5486], ["Ge", 0.5841, 0.4354, 0.518], ["O", 0.0675, 0.268, 0.3723], ["O", 0.9072, 0.6513, 0.3228], ["O", 0.513, 0.8058, 0.7155], ["Ge", 0.9411, 0.1513, 0.6872], ["O", 0.1553, 0.9074, 0.3028], ["O", 0.5509, 0.7508, 0.2132], ["Ge", 0.1414, 0.463, 0.4853], ["O", 0.5083, 0.5641, 0.6809], ["O", 0.7643, 0.4172, 0.6313], ["Ge", 0.4963, 0.388, 0.8183], ["Ge", 0.619, 0.9273, 0.472], ["O", 0.5356, 0.3318, 0.6936], ["O", 0.7832, 0.0208, 0.8727], ["Ge", 0.2186, 0.3715, 0.6536], ["Ge", 0.6737, 0.3564, 0.4299], ["O", 0.9855, 0.7903, 0.6513], ["O", 0.5672, 0.3066, 0.5556], ["Ge", 0.3677, 0.5062, 0.564], ["O", 0.1236, 0.0219, 0.3801], ["O", 0.3068, 0.7828, 0.6495], ["Ge", 0.7587, 0.3798, 0.8428], ["O", 0.9672, 0.0133, 0.6935], ["O", 0.4003, 0.6567, 0.5897], ["Ge", 0.0478, 0.2397, 0.3137], ["O", 0.7705, 0.0824, 0.6722], ["O", 0.5102, 0.5271, 0.5347], ["O", 0.0451, 0.6023, 0.693], ["O", 0.1654, 0.5916, 0.2219], ["Ge", 0.4635, 0.0344, 0.2824], ["O", 0.281, 0.8506, 0.7386], ["O", 0.6265, 0.3529, 0.8059], ["O", 0.7975, 0.522, 0.8773], ["Ge", 0.4506, 0.8187, 0.5681], ["O", 0.3077, 0.8291, 0.5535], ["Ge", 0.0704, 0.0716, 0.4649], ["O", 0.966, 0.2481, 0.737], ["O", 0.8803, 0.1377, 0.3002], ["O", 0.8352, 0.7143, 0.8165], ["Ge", 0.7323, 0.6289, 0.862], ["O", 0.1987, 0.2308, 0.4474], ["O", 0.8066, 0.5015, 0.4057], ["O", 0.7575, 0.0714, 0.4961], ["O", 0.9938, 0.8098, 0.7429], ["O", 0.5693, 0.4074, 0.46], ["O", 0.557, 0.9451, 0.6069], ["O", 0.3214, 0.3872, 0.6072], ["O", 0.3732, 0.64, 0.287], ["O", 0.4192, 0.8898, 0.2492], ["O", 0.6404, 0.1354, 0.2816], ["O", 0.753, 0.2935, 0.7161], ["O", 0.1247, 0.9524, 0.4676], ["O", 0.7642, 0.5345, 0.5406], ["Ge", 0.1992, 0.5688, 0.2789], ["O", 0.3479, 0.1228, 0.7698], ["O", 0.2245, 0.4861, 0.4334], ["Ge", 0.7352, 0.3759, 0.5748], ["Ge", 0.1942, 0.9432, 0.415], ["Ge", 0.1648, 0.6213, 0.6516], ["H", 0.621, 0.4152, 0.2154], ["H", 0.1024, 0.5049, 0.2092], ["H", 0.186, 0.1838, 0.2253], ["H", 0.4887, 0.6576, 0.2063], ["H", 0.747, 0.1904, 0.8776], ["H", 0.4764, 0.8598, 0.8947], ["H", 0.1396, 0.937, 0.8689], ["H", 0.5126, 0.1068, 0.8627]]}, "structure_after_r2scan": {"lattice_angstrom": [[11.46, 0.0, 0.0], [-5.73, 9.924, 0.0], [0.0, 0.0, 29.273]], "sites_fractional": [["Mo", 0.2163, 0.645, 0.0549], ["Se", 0.8836, 0.3117, 0.9972], ["Se", 0.8833, 0.3117, 0.1107], ["Mo", 0.3835, 0.9791, 0.0549], ["Se", 0.0511, 0.6462, 0.9977], ["Se", 0.0493, 0.6443, 0.1115], ["Mo", 0.217, 0.1454, 0.054], ["Se", 0.8854, 0.8122, 0.9981], ["Se", 0.8835, 0.812, 0.1114], ["Mo", 0.3836, 0.4784, 0.0538], ["Se", 0.0499, 0.145, 0.9973], ["Se", 0.0507, 0.1455, 0.111], ["Mo", 0.5499, 0.8116, 0.0546], ["Se", 0.2167, 0.4793, 0.9975], ["Se", 0.2171, 0.4776, 0.1112], ["Mo", 0.5511, 0.3121, 0.0535], ["Se", 0.2171, 0.9781, 0.9978], ["Se", 0.2174, 0.9801, 0.1116], ["Mo", 0.7175, 0.6452, 0.0543], ["Se", 0.3836, 0.3118, 0.9968], ["Se", 0.3851, 0.3124, 0.1097], ["Mo", 0.8838, 0.9787, 0.0544], ["Se", 0.5508, 0.6455, 0.9977], ["Se", 0.5499, 0.644, 0.1108], ["Mo", 0.7168, 0.1447, 0.054], ["Se", 0.3821, 0.812, 0.9988], ["Se", 0.3835, 0.812, 0.1117], ["Mo", 0.8838, 0.4788, 0.0539], ["Se", 0.5495, 0.1437, 0.9973], ["Se", 0.5513, 0.1465, 0.111], ["Mo", 0.051, 0.8122, 0.0549], ["Se", 0.7177, 0.4796, 0.997], ["Se", 0.7171, 0.478, 0.1106], ["Mo", 0.0502, 0.3117, 0.0541], ["Se", 0.7168, 0.9771, 0.9976], ["Se", 0.7168, 0.9787, 0.1112], ["Ge", 0.3997, 0.8745, 0.6969], ["O", 0.6113, 0.4805, 0.345], ["O", 0.3543, 0.2055, 0.3455], ["O", 0.6452, 0.8162, 0.4459], ["O", 0.5382, 0.3275, 0.2017], ["Ge", 0.0548, 0.9727, 0.659], ["Ge", 0.8216, 0.2669, 0.7598], ["O", 0.9761, 0.3183, 0.48], ["Ge", 0.3211, 0.035, 0.7205], ["Ge", 0.9486, 0.698, 0.6997], ["Ge", 0.0784, 0.7577, 0.3348], ["O", 0.121, 0.403, 0.2849], ["O", 0.8717, 0.3857, 0.8043], ["Ge", 0.701, 0.4066, 0.6886], ["O", 0.4065, 0.9826, 0.3422], ["O", 0.2579, 0.2324, 0.2036], ["O", 0.6239, 0.828, 0.8205], ["Ge", 0.3198, 0.1012, 0.8252], ["O", 0.0314, 0.111, 0.52], ["O", 0.5859, 0.2399, 0.3911], ["Ge", 0.5038, 0.058, 0.3935], ["O", 0.2127, 0.5243, 0.6728], ["O", 0.4206, 0.0436, 0.8496], ["O", 0.0709, 0.0346, 0.6039], ["O", 0.4231, 0.3961, 0.2769], ["Ge", 0.2096, 0.3583, 0.4053], ["O", 0.042, 0.2602, 0.6445], ["O", 0.1127, 0.7867, 0.3938], ["O", 0.2728, 0.3251, 0.6993], ["O", 0.9084, 0.9999, 0.4357], ["O", 0.1017, 0.6008, 0.4994], ["O", 0.3574, 0.2613, 0.8451], ["O", 0.2152, 0.4468, 0.531], ["O", 0.7831, 0.5701, 0.7104], ["O", 0.834, 0.8334, 0.5527], ["O", 0.5571, 0.5341, 0.857], ["Ge", 0.4435, 0.4255, 0.7123], ["O", 0.742, 0.7631, 0.8987], ["O", 0.6801, 0.8191, 0.642], ["O", 0.8293, 0.719, 0.4689], ["Ge", 0.4905, 0.8065, 0.2628], ["O", 0.357, 0.0507, 0.4222], ["O", 0.4563, 0.4623, 0.77], ["Ge", 0.8725, 0.7226, 0.5255], ["Ge", 0.7026, 0.0705, 0.3163], ["O", 0.5083, 0.794, 0.9119], ["Ge", 0.4381, 0.38, 0.3357], ["O", 0.356, 0.4375, 0.3723], ["O", 0.1417, 0.6539, 0.3192], ["O", 0.3587, 0.1157, 0.2638], ["Ge", 0.8147, 0.2489, 0.5018], ["O", 0.2178, 0.0456, 0.6794], ["O", 0.7111, 0.1066, 0.7833], ["Ge", 0.6549, 0.8461, 0.8812], ["O", 0.1514, 0.9813, 0.8337], ["Ge", 0.8527, 0.8273, 0.7694], ["Ge", 0.7723, 0.5999, 0.3643], ["O", 0.8323, 0.0533, 0.5852], ["O", 0.7101, 0.7608, 0.7354], ["Ge", 0.9451, 0.0055, 0.5647], ["O", 0.0848, 0.5894, 0.5977], ["O", 0.6638, 0.0658, 0.3737], ["O", 0.5025, 0.9642, 0.443], ["O", 0.4651, 0.0507, 0.6907], ["Ge", 0.3981, 0.2708, 0.237], ["O", 0.7239, 0.3177, 0.4781], ["O", 0.6345, 0.9037, 0.2959], ["Ge", 0.7971, 0.8262, 0.4333], ["Ge", 0.1925, 0.0761, 0.3263], ["Ge", 0.7037, 0.9763, 0.6248], ["O", 0.8175, 0.3092, 0.5588], ["O", 0.0286, 0.7627, 0.5456], ["O", 0.5277, 0.8289, 0.52], ["Ge", 0.7523, 0.9981, 0.8112], ["Ge", 0.5988, 0.7438, 0.6933], ["O", 0.1188, 0.1553, 0.295], ["O", 0.689, 0.2462, 0.8793], ["O", 0.8882, 0.9884, 0.7872], ["O", 0.7785, 0.7498, 0.3807], ["Ge", 0.1345, 0.6953, 0.5493], ["Ge", 0.5747, 0.4427, 0.5181], ["O", 0.0625, 0.2765, 0.3729], ["O", 0.903, 0.655, 0.3246], ["O", 0.5084, 0.8194, 0.7139], ["Ge", 0.9316, 0.1569, 0.687], ["O", 0.1466, 0.9128, 0.3043], ["O", 0.5484, 0.7718, 0.2124], ["Ge", 0.1293, 0.4679, 0.486], ["O", 0.4997, 0.5737, 0.6805], ["O", 0.7576, 0.429, 0.6315], ["Ge", 0.4915, 0.3997, 0.8187], ["Ge", 0.61, 0.9309, 0.4727], ["O", 0.5281, 0.3424, 0.6933], ["O", 0.7658, 0.0254, 0.8721], ["Ge", 0.2105, 0.3788, 0.6545], ["Ge", 0.6658, 0.3642, 0.4303], ["O", 0.9753, 0.7966, 0.6508], ["O", 0.5587, 0.3159, 0.5564], ["Ge", 0.3579, 0.5129, 0.5646], ["O", 0.1166, 0.0277, 0.3805], ["O", 0.2992, 0.7893, 0.6492], ["Ge", 0.7515, 0.3854, 0.8424], ["O", 0.9574, 0.0189, 0.6932], ["O", 0.3916, 0.663, 0.5909], ["Ge", 0.0428, 0.2497, 0.314], ["O", 0.7616, 0.088, 0.6713], ["O", 0.4987, 0.5325, 0.5346], ["O", 0.0394, 0.6141, 0.6941], ["O", 0.1671, 0.6076, 0.2238], ["Ge", 0.4476, 0.0388, 0.2855], ["O", 0.2786, 0.8675, 0.7375], ["O", 0.6182, 0.3594, 0.806], ["O", 0.7992, 0.5315, 0.8753], ["Ge", 0.4405, 0.8237, 0.5684], ["O", 0.2971, 0.8324, 0.5535], ["Ge", 0.0644, 0.0824, 0.4639], ["O", 0.9554, 0.2533, 0.7364], ["O", 0.873, 0.159, 0.3011], ["O", 0.8236, 0.7116, 0.8125], ["Ge", 0.7322, 0.6373, 0.8617], ["O", 0.1935, 0.2426, 0.4478], ["O", 0.8003, 0.5097, 0.4074], ["O", 0.7449, 0.0771, 0.4973], ["O", 0.9871, 0.822, 0.7419], ["O", 0.5611, 0.4155, 0.4602], ["O", 0.5475, 0.9525, 0.6066], ["O", 0.3125, 0.3944, 0.6079], ["O", 0.3731, 0.6531, 0.2889], ["O", 0.4058, 0.8972, 0.2517], ["O", 0.6242, 0.1456, 0.2842], ["O", 0.7436, 0.299, 0.7149], ["O", 0.1155, 0.9612, 0.4681], ["O", 0.7551, 0.5437, 0.5407], ["Ge", 0.1989, 0.5796, 0.2801], ["O", 0.346, 0.1414, 0.766], ["O", 0.2145, 0.4945, 0.4347], ["Ge", 0.7269, 0.3859, 0.575], ["Ge", 0.1881, 0.9519, 0.4158], ["Ge", 0.1562, 0.6289, 0.6524], ["H", 0.6216, 0.3683, 0.2187], ["H", 0.1256, 0.5245, 0.2067], ["H", 0.1789, 0.1887, 0.223], ["H", 0.4838, 0.685, 0.2001], ["H", 0.7404, 0.1997, 0.8812], ["H", 0.4616, 0.8398, 0.9014], ["H", 0.1431, 0.9024, 0.8486], ["H", 0.5084, 0.1166, 0.8595]]}, "definitions": "The barrier for holes is the channel's valence edge less the insulator's, and that for electrons is the insulator's conduction edge less the channel's. By our own rule, the glass's valence edge passes over one filled level for every 20 anions, which in oxides usually puts it 0.2 to 0.7 eV under the highest, and with nitrogen can put it further. Its conduction edge passes over up to as many empty levels that are spread over fewer than ten atoms.", "run_times": ["r²SCAN and HSE06 on the channel in our DFT code, 2 runs (3 to 12 atoms): 10 to 58 s each on 16 vCPUs (AMD EPYC).", "melt, quench and vibrations of the glass with PET-MAD, 6 runs (114 atoms): 2,234 to 2,953 s each on 4 vCPUs (AMD EPYC).", "r²SCAN relaxation of the glass in our DFT code, 6 runs (114 atoms): 148 to 634 s each on 16 vCPUs (AMD EPYC, Intel Xeon).", "levels of the glass in our DFT code, once with HSE06 and twice with dielectric-dependent PBE0, 6 runs (114 atoms): 408 to 4,064 s each on 16 vCPUs (AMD EPYC, Intel Xeon).", "melt and quench of the film with PET-MAD, 16 runs (147 atoms): 1,257 to 2,269 s each on 4 vCPUs (AMD EPYC, Intel Xeon).", "relaxation of the sheet on the film with PET-MAD and D3, 16 runs (183 atoms): 307 to 753 s each on 4 vCPUs (AMD EPYC, Intel Xeon).", "r²SCAN+rVV10 relaxation of the stack in our DFT code, 16 runs (183 atoms): 97 to 170 s each on 16 vCPUs (AMD EPYC)."]}